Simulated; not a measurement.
{"formula": "CrNi9Ge2", "space_group": "P4/mmm", "property": "Bader charges", "method": {"name": "r²SCAN, with Bader's analysis of the density", "program": "our DFT code", "known_error": "In our tests on over 100 crystals, our DFT code's and VASP's mean charges of an element differed by 0.01 e in the median, and by about 0.3 e at most, in perchlorates, where our DFT code's match a calculation with all the electrons."}, "notes": ["Sites are numbered by element in the order of the structure's list, and are given only where an element's atoms differ by 0.05 e or more.", "A Bader charge is not an oxidation state: in a salt it's usually smaller, and in an alloy it also counts how the atoms share the space.", "Our own script averages the atoms' charges, and gives any maximum of the density on a bond between two like atoms of a non-metal or metalloid to those atoms.", "Electrons between the atoms, as in an electride, count as an atom's unless the density has a maximum there.", "The remaining notes are on the crystal's structure and ground state.", "r²SCAN puts the magnetic metals Cr, Fe and Co too low in energy beside many of their compounds, so one that has been made can seem unstable, most of all where that element is among its competing phases.", "r²SCAN can give a metal moments that are too large, or that the real one lacks, and can choose the wrong order."], "caution": "The crystal's structure or ground state is in some doubt; see the notes after the results.", "structure": {"cell": {"a": 3.53, "c": 10.579}, "sites": [["Cr", "1a", 0, 0, 0], ["Ni", "1c", 0.5, 0.5, 0], ["Ni", "2e", 0, 0.5, 0.5], ["Ni", "2h", 0.5, 0.5, 0.3335], ["Ni", "4i", 0, 0.5, 0.1653], ["Ge", "2g", 0, 0, 0.333]], "relaxed_in": "r²SCAN", "starting_structure": "a calculated one from the Alexandria database"}, "values": {"mean_charges_e": {"Cr": 0.87, "Ni": -0.14, "Ge": 0.2}, "charges_of_unlike_sites_e": {"Ni1": -0.26, "Ni2": -0.07, "Ni3": -0.08, "Ni4": -0.18}, "mean_basin_volumes_Å3": {"Cr": 9.6, "Ni": 10.8, "Ge": 12.4}}, "ground_state": {"method": "r²SCAN", "program": "our DFT code", "energy_above_hull_meV_per_atom": 18, "magnetic_order": "ferromagnetic", "kind_of_order_is_decided_in_this_method": false}, "notes_on_the_results": {"notes": ["The remaining notes are on the crystal's structure and ground state.", "The magnetic order is undecided, since the lowest states are too close to rank with confidence."]}, "run_times": {"this_property": ["Our DFT code, r²SCAN single point with Bader charges (12 atoms, 784 k-points, spin-polarised): 69 s on 16 vCPUs (AMD EPYC)."]}}